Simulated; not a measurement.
{"formula": "CoGa2Se4", "space_group": "I-4", "property": "Bader charges", "method": {"name": "r²SCAN, with Bader's analysis of the density", "program": "our DFT code", "known_error": "In our tests on over 100 crystals, our DFT code's and VASP's mean charges of an element differed by 0.01 e in the median, and by about 0.3 e at most, in perchlorates, where our DFT code's match a calculation with all the electrons."}, "notes": ["A Bader charge is not an oxidation state: in a salt it's usually smaller, and in an alloy it also counts how the atoms share the space.", "Our own script averages the atoms' charges, and gives any maximum of the density on a bond between two like atoms of a non-metal or metalloid to those atoms.", "The remaining notes are on the crystal's structure and ground state.", "r²SCAN can choose the wrong magnetic order, or give one to a crystal that really has none."], "caution": "The crystal's structure or ground state is in some doubt; see the notes after the results.", "values": {"mean_charges_e": {"Co": 0.81, "Ga": 1.06, "Se": -0.73}, "mean_basin_volumes_Å3": {"Co": 14.4, "Ga": 14.7, "Se": 30.9}}, "structure": {"cell": {"a": 5.534, "c": 10.927}, "sites": [["Co", "2a", 0, 0, 0], ["Ga", "2b", 0, 0, 0.5], ["Ga", "2c", 0, 0.5, 0.25], ["Se", "8g", 0.2387, 0.2596, 0.8698]], "relaxed_in": "r²SCAN", "starting_structure": "a calculated one from the Alexandria database"}, "ground_state": {"method": "r²SCAN", "program": "our DFT code", "energy_above_hull_meV_per_atom": 0, "magnetic_order": "antiferromagnetic"}, "notes_on_the_results": {"notes": ["The remaining notes are on the crystal's structure and ground state.", "Without a U, the gap in r²SCAN of a compound with moments on an open d shell can be several times too narrow."]}, "run_times": {"this_property": ["Our DFT code, r²SCAN single point with Bader charges (14 atoms, 128 k-points, spin-polarised): 1.7 min on 16 vCPUs (AMD EPYC)."]}}